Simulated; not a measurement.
{"material": "amorphous Hf₈₉Al₁₁ oxynitride with 5% N", "family": "amorphous high-κ oxides", "design": {"base": "Hf", "second": "Al", "second_percent": 11, "third": null, "third_percent": 0, "fourth": null, "fourth_percent": 0, "nitrogen": 5}, "nominal_atomic_percent": {"Al": 3.8, "Hf": 30.72, "N": 3.27, "O": 62.21}, "method": "One cell of this glass, which learned potentials quenched from the melt and DFT then relaxed. One cell's values scatter about the glass's. Springs kept the hot anions from pairing. So fast a quench leaves more disorder than a real glass has, and the composition may really crystallise or unmix. VASP then calculated the cells in r²SCAN+rVV10 at one k-point, without spin. A learned potential proposes how the ions follow a strain or a field, and directions in which it slides are pinned. That can leave one cell's modulus a fifth too high. The moduli are Voigt's averages, an upper bound. Neighbours are counted within 1.32 times the cation's usual distance to its three nearest anions, and their means are over the cations. The mean bond length averages each kind of bond's median. The formation energy is from the elements' crystals and molecules, with no correction. The electrons' responses are plain r²SCAN's. The spectrum is of independent electrons on a finer mesh, with the empty bands raised by HSE06's shift. Tauc's line is fitted where α is 30,000 to 200,000 per cm, and no gap is given where it ends well below the cells' lowest transitions. The index is at 633 nm, from ε∞ in a finite field, with that spectrum's dispersion.", "check_against_measurements": {"summary": "Against measurements on dense films and bulk glasses of oxides and oxynitrides, this method's mean error, and its root-mean-square error in a change, were: density 1% low and 5% (45 cases); Young's modulus 18% low and 21% (29 cases); index 1% high and 3% (34 cases); dielectric constant κ 3% low and 37% (76 cases); Tauc gap 13% low and 23% (31 cases, and 1 with no value). Over amorphous materials of all sorts, they were 1% high and 2% for 50 bond lengths, and 1% high and 13% for 53 coordination numbers. No formation energy or thermal conductivity was compared.", "properties": {"density": {"bar": "met", "least_change_taken_as_resolved": "12%"}, "Young's modulus": {"bar": "missed, with an error in a change of 21% (23% among films), against a bar of 11% and 64% for predicting no change", "least_change_taken_as_resolved": "26%"}, "refractive index": {"bar": "missed, with an error in a change of 4.1% among films, against a bar of 3.5% and 19% for predicting no change", "least_change_taken_as_resolved": "7%"}, "dielectric constant κ": {"bar": "missed, with an error in a change of 37% (45% among films), against a bar of 15% and 90% for predicting no change", "least_change_taken_as_resolved": "57%"}, "Tauc gap": {"bar": "missed, with an error in a change of 23%, against a bar of 9% and 39% for predicting no change", "least_change_taken_as_resolved": "26%"}, "mean bond length": {"bar": "missed, with an error in a change of 2.7% among films, against a bar of 2% and 22% for predicting no change", "least_change_taken_as_resolved": "4%"}, "mean coordination number": {"bar": "missed, with an error in a change of 13% (15% among films), against a bar of 10% and 69% for predicting no change", "least_change_taken_as_resolved": "17%"}}}, "atoms_in_the_cell": {"Al": 4, "Hf": 31, "N": 4, "O": 62}, "density_g_per_cm3": 8.923, "youngs_modulus_gpa": 148.645, "mean_coordination": 6.057, "mean_bond_length_angstrom": 2.074, "formation_energy_ev_per_atom": -3.529, "bulk_modulus_gpa": 140.485, "shear_modulus_gpa": 56.15, "failures": [], "structure_from_the_learned_potential": {"cubic_cell_side_angstrom": 10.781, "positions_angstrom": {"Al": [[0.67, 2.073, 4.906], [7.124, 10.37, 3.106], [8.112, 1.881, 2.076], [10.05, 10.54, 3.217]], "Hf": [[8.412, 1.877, 7.847], [0.168, 8.034, 0.992], [2.012, 8.161, 3.947], [0.977, 3.035, 1.134], [2.801, 5.741, 0.887], [10.679, 7.149, 6.386], [8.372, 7.391, 3.963], [3.838, 3.211, 9.469], [7.655, 9.446, 6.691], [0.297, 10.433, 6.738], [4.931, 8.417, 0.855], [8.781, 5.425, 1.366], [1.809, 7.875, 9.041], [5.333, 5.989, 3.904], [6.013, 4.331, 0.893], [6.274, 1.394, 5.372], [9.718, 4.358, 6.612], [5.107, 0.868, 0.878], [2.427, 0.077, 9.914], [10.252, 0.672, 10.55], [2.398, 0.265, 2.468], [3.316, 2.037, 6.555], [6.353, 4.418, 7.145], [8.171, 6.752, 9.226], [4.957, 9.283, 4.75], [3.401, 3.365, 3.56], [2.552, 5.142, 6.448], [4.922, 10.492, 8.093], [7.567, 9.84, 10.414], [0.302, 5.135, 3.607], [4.684, 7.145, 8.132]], "N": [[2.066, 4.55, 2.435], [0.594, 5.3, 7.071], [6.804, 10.195, 4.972], [5.504, 10.284, 10.083]], "O": [[9.147, 10.733, 7.068], [9.129, 6.341, 7.6], [3.892, 7.571, 4.503], [8.441, 0.814, 9.623], [3.143, 9.413, 8.566], [3.468, 1.11, 8.393], [6.719, 0.501, 7.431], [7.399, 5.407, 10.657], [1.538, 1.975, 3.204], [1.316, 6.626, 10.541], [4.546, 6.706, 1.831], [3.495, 10.091, 0.97], [7.469, 2.717, 6.169], [2.736, 7.053, 7.422], [9.996, 6.814, 2.604], [0.707, 9.6, 2.652], [5.714, 2.598, 0.012], [8.954, 8.284, 5.738], [10.299, 4.255, 1.936], [3.432, 1.684, 10.721], [6.458, 5.174, 5.343], [3.096, 9.919, 3.958], [4.473, 0.218, 6.062], [7.83, 8.711, 8.703], [2.134, 3.292, 5.29], [4.459, 5.355, 7.3], [6.427, 7.709, 4.41], [9.509, 5.919, 4.974], [8.182, 3.939, 8.131], [0.67, 0.372, 8.877], [7.401, 6.027, 2.69], [1.357, 6.423, 4.847], [4.648, 2.54, 5.076], [5.534, 9.628, 2.617], [5.476, 8.724, 7.028], [8.654, 9.372, 3.131], [1.856, 7.359, 2.097], [7.221, 1.423, 3.534], [9.669, 1.069, 2.037], [1.31, 9.188, 10.539], [3.935, 7.457, 10.028], [2.122, 3.983, 10.606], [2.696, 3.546, 7.8], [1.655, 1.001, 6.13], [6.455, 6.217, 8.319], [9.511, 9.569, 0.382], [4.434, 4.877, 10.505], [4.043, 1.515, 2.549], [9.526, 6.832, 0.025], [5.231, 2.905, 7.891], [1.271, 0.9, 0.791], [6.816, 8.134, 0.407], [10.328, 2.627, 10.604], [3.743, 5.056, 4.706], [0.832, 8.882, 5.47], [5.091, 4.231, 2.668], [10.44, 3.565, 4.696], [10.132, 2.413, 7.072], [7.803, 3.505, 1.586], [0.281, 8.525, 7.91], [7.177, 0.436, 1.323], [10.453, 0.539, 4.74]]}}, "structure_relaxed_by_dft": {"cubic_cell_side_angstrom": 10.757, "positions_angstrom": {"Al": [[0.659, 2.071, 4.915], [7.103, 10.344, 3.111], [8.097, 1.881, 2.073], [10.022, 10.515, 3.212]], "Hf": [[8.394, 1.874, 7.838], [0.162, 8.017, 0.993], [2.012, 8.139, 3.945], [0.975, 3.024, 1.133], [2.799, 5.734, 0.875], [10.654, 7.145, 6.371], [8.346, 7.364, 3.952], [3.827, 3.2, 9.456], [7.643, 9.42, 6.682], [0.291, 10.415, 6.732], [4.916, 8.407, 0.851], [8.762, 5.407, 1.357], [1.798, 7.852, 9.019], [5.32, 5.979, 3.881], [5.998, 4.342, 0.887], [6.27, 1.407, 5.369], [9.676, 4.358, 6.601], [5.098, 0.874, 0.881], [2.425, 0.067, 9.895], [10.238, 0.662, 10.523], [2.389, 0.26, 2.472], [3.31, 2.037, 6.547], [6.331, 4.412, 7.121], [8.154, 6.728, 9.204], [4.941, 9.257, 4.751], [3.396, 3.353, 3.55], [2.551, 5.137, 6.419], [4.916, 10.474, 8.079], [7.56, 9.808, 10.403], [0.302, 5.123, 3.597], [4.666, 7.121, 8.127]], "N": [[2.053, 4.535, 2.423], [0.589, 5.308, 7.054], [6.784, 10.18, 4.965], [5.492, 10.246, 10.075]], "O": [[9.121, 10.715, 7.056], [9.099, 6.318, 7.562], [3.886, 7.541, 4.503], [8.424, 0.796, 9.6], [3.148, 9.385, 8.547], [3.463, 1.111, 8.388], [6.709, 0.511, 7.407], [7.392, 5.386, 10.617], [1.527, 1.967, 3.201], [1.302, 6.606, 10.519], [4.548, 6.681, 1.831], [3.472, 10.066, 0.971], [7.477, 2.735, 6.15], [2.729, 7.038, 7.4], [9.967, 6.799, 2.597], [0.702, 9.573, 2.652], [5.688, 2.602, 0.003], [8.934, 8.272, 5.712], [10.275, 4.237, 1.937], [3.414, 1.68, 10.713], [6.469, 5.184, 5.326], [3.098, 9.889, 3.951], [4.466, 0.226, 6.057], [7.823, 8.689, 8.687], [2.127, 3.28, 5.279], [4.45, 5.341, 7.275], [6.406, 7.703, 4.385], [9.495, 5.907, 4.957], [8.158, 3.929, 8.13], [0.672, 0.375, 8.848], [7.368, 6.0, 2.672], [1.376, 6.397, 4.835], [4.64, 2.543, 5.065], [5.519, 9.617, 2.59], [5.472, 8.699, 7.028], [8.631, 9.347, 3.127], [1.862, 7.336, 2.092], [7.198, 1.427, 3.527], [9.657, 1.071, 2.035], [1.29, 9.171, 10.507], [3.897, 7.432, 10.021], [2.133, 3.977, 10.584], [2.694, 3.551, 7.781], [1.66, 0.984, 6.113], [6.437, 6.205, 8.298], [9.495, 9.548, 0.399], [4.437, 4.884, 10.455], [4.033, 1.507, 2.551], [9.507, 6.821, 0.017], [5.22, 2.876, 7.848], [1.271, 0.894, 0.79], [6.802, 8.092, 0.404], [10.299, 2.626, 10.575], [3.746, 5.037, 4.691], [0.835, 8.862, 5.455], [5.068, 4.214, 2.653], [10.413, 3.559, 4.687], [10.121, 2.409, 7.048], [7.777, 3.498, 1.573], [0.272, 8.521, 7.897], [7.167, 0.44, 1.319], [10.416, 0.54, 4.738]]}}, "run_times": ["melt and quench on the learned potential PET-MAD-S 1.6 (with VASP's single points, to correct its pressure), 6 runs (99 to 101 atoms): 5,565 to 7,073 s each on 4 vCPUs (AMD EPYC).", "r²SCAN+rVV10 relaxation in VASP, 6 runs (99 to 101 atoms): 239 to 657 s each on 16 vCPUs (AMD EPYC, Intel Xeon).", "r²SCAN response to a field in VASP, 4 runs (99 to 101 atoms): 808 to 1,620 s each on 16 vCPUs (AMD EPYC, Intel Xeon).", "r²SCAN+rVV10 force constants in VASP, 4 runs (99 to 101 atoms): 675 to 919 s each on 16 vCPUs (AMD EPYC).", "r²SCAN+rVV10 elastic constants in VASP, 6 runs (99 to 101 atoms): 768 to 1,362 s each on 16 vCPUs (AMD EPYC).", "HSE06 levels in VASP, 4 runs (99 to 101 atoms): 168 to 350 s each on 16 vCPUs (AMD EPYC, Intel Xeon).", "r²SCAN optical spectrum in VASP, 4 runs (99 to 101 atoms): 469 to 794 s each on 16 vCPUs (AMD EPYC)."]}